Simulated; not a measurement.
{"formula": "Ti", "space_group": "P6_3/mmc", "property": "the elastic constants, and the bulk, shear and Young's moduli", "method": {"name": "small strains, starting from the crystal as relaxed in BEEF-vdW", "program": "VASP 6.6.1", "run_in": "BEEF-vdW", "as_run": ["VASP strained the relaxed crystal, in BEEF-vdW."], "in_general": "The cell is strained slightly along each independent direction, its atoms are relaxed, and the elastic constants are read from the stresses, in the ground state's own method and magnetic order. The moduli are Hill's means for a dense polycrystal at 0 K. They say how a perfect crystal gives at first, and nothing of when it yields or breaks. Our DFT code, VASP or ABINIT gives the forces and stresses, and our own scripts fit the constants to them. Outside our DFT code they also relax the atoms, and they correct VASP's stress for its cutoff."}, "notes": ["VASP strained the relaxed crystal, in BEEF-vdW."], "values": {"bulk_modulus_in_GPa": 114, "shear_modulus_in_GPa": 48, "Young's_modulus_in_GPa": 126}, "structure": {"cell": {"a": 2.934, "c": 4.648}, "sites": [["Ti", "2c", "1/3", "2/3", 0.25]], "relaxed_in": "BEEF-vdW", "starting_structure": "a measured one from the Crystallography Open Database"}, "notes_on_the_results": {"notes": ["Elastic constants in GPa (atoms relaxed under strains of about 2%, x along a and y in the plane of a and b): C₁₁ = 180, C₁₂ = 83.4, C₁₃ = 77.3, C₃₃ = 192, C₄₄ = 43.8.", "A polycrystal, by Hill's mean: bulk modulus 114 GPa, shear modulus 47.9 GPa, Young's modulus 126 GPa, Poisson's ratio 0.32."]}, "run_times": {"this_calculation": ["The learned potential PET-OMat, finite-difference Hessian to precondition DFT's relaxation, 4 runs (2 atoms): 1 to 8 s each on 4 vCPUs (Intel Xeon), summing to 18 s.", "VASP, BEEF-vdW relaxation in a fixed cell for the elastic constants, 4 runs (2 atoms, 14,112 k-points): from 1.7 min (1 step) to 12 min (4 steps) on 16 vCPUs, summing to 25 min.", "Together these used 6.7 vCPU-hours."]}}